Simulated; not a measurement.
{"formula": "CeZrV2O6", "space_group": "R3", "property": "Bader charges", "method": {"name": "r²SCAN+U (U = 1 eV on Ce and 1 eV on V), with Bader's analysis of the density", "program": "our DFT code", "known_error": "In our tests on over 100 crystals, our DFT code's and VASP's mean charges of an element differed by 0.01 e in the median, and by about 0.3 e at most, in perchlorates, where our DFT code's match a calculation with all the electrons."}, "notes": ["Sites are numbered by element in the order of the structure's list, and are given only where an element's atoms differ by 0.05 e or more.", "A Bader charge is not an oxidation state: in a salt it's usually smaller, and in an alloy it also counts how the atoms share the space.", "Our own script averages the atoms' charges, and gives any maximum of the density on a bond between two like atoms of a non-metal or metalloid to those atoms.", "The remaining notes are on the crystal's structure and ground state.", "In our tests on oxides, the gap in r²SCAN with a U missed measured ones by 0.5 eV on average, and was about as often too wide as too narrow.", "r²SCAN+U can choose the wrong magnetic order, or give one to a crystal that really has none."], "values": {"mean_charges_e": {"Ce": 2.1, "Zr": 2.61, "V": 1.75, "O": -1.37}, "charges_of_unlike_sites_e": {"V1": 1.59, "V2": 1.9}, "mean_basin_volumes_Å3": {"Ce": 17.3, "Zr": 10.7, "V": 8.8, "O": 12.7}}, "structure": {"cell": {"a": 5.428, "c": 14.36}, "sites": [["Ce", "3a", 0, 0, 0], ["Zr", "3a", 0, 0, 0.4813], ["V", "3a", 0, 0, 0.2732], ["V", "3a", 0, 0, 0.7781], ["O", "9b", 0.0148, 0.3133, 0.8654], ["O", "9b", 0.0188, 0.5982, 0.0414]], "relaxed_in": "r²SCAN+U (U = 1 eV on Ce and 1 eV on V)", "starting_structure": "a calculated one from the Alexandria database"}, "ground_state": {"method": "r²SCAN+U", "program": "our DFT code", "energy_above_hull_meV_per_atom": 66, "magnetic_order": "antiferromagnetic"}, "notes_on_the_results": {"notes": ["The remaining notes are on the crystal's structure and ground state.", "Against the structure on which the magnetic orders were first compared, the lowest one's relaxation shifts atoms by up to 0.11 Å."]}, "run_times": {"this_property": ["Our DFT code, r²SCAN+U single point with Bader charges (20 atoms, 196 k-points, spin-polarised): 74 s on 16 vCPUs (Intel Xeon)."]}}